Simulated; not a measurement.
{"material": "amorphous SiO₂/largely crystalline HfO₂ with an oxide layer of W", "family": "dipole layers between amorphous silica and largely crystalline hafnia", "design": {"dopant": "W", "codopant": null, "share": 50}, "added_cations_1e14_per_cm2": {"W": 7.26}, "method": "Learned potentials made this structure. NEP89 quenched the two films, and PET-MAD relaxed them, and then, with every mass set to 25 u, melted the middle of the stack at 5000 K, held it at 3200 K for 4.5 ps, cooled it to 1400 K in 9 ps and then to 100 K, and relaxed it. r²SCAN at 500 eV (PAW, Γ point, dipole correction) then relaxed it for up to 12 steps, towards 0.12 eV/Å. Atoms tagged 0 stayed where the potentials put them, and those tagged 2 moved as one body. The undoped stacks' and crystalline oxides' values were calculated beforehand in the DFT code, with the same PAW files. A threshold shift is the vacuum step of a blank, which is the same stack with a layer of HfO₂, less this stack's.", "check_against_measurements": "This method missed its check: for six elements, differences between mean shifts were 0.32 V off, where 0.25 was allowed and predicting no change gives 0.44. That supports a large change's direction, and not its size. The other quantities are unchecked. No measured shift was compared for W.", "limits": "There is no silicon channel, gate metal or fixed charge, and the layer was put at the interface by hand. The potentials have no explicit long-range electrostatics. PET-MAD's energies favour large dipoles more than r²SCAN's do, so it probably exaggerates differences between layers. The slab's free faces can set its gap. The melt's height is fixed by an assumed volume for each oxide, which the added thickness mostly repeats.", "note": "This is one small glass. Its step scatters from glass to glass by 0.6 to 1.2 V, depending on the layer, so only the mean of many is a prediction. A state's shares are as the DFT code divides it among the atoms, and another division would give other shares.", "zero_of_the_shifts": "The blank only adds HfO₂ to HfO₂, which should shift nothing, yet its vacuum step lies 0.26 ± 0.05 V from that of the stack with no layer, for an unknown cause. So the zero of these shifts is unsure by about that much, and those from the blank were mostly more negative than the measured ones. This layer's mean shift is negative from the blank and positive from the stack with no layer, so the calculation doesn't show which way it moves a threshold.", "threshold_shift_of_all_cells_V": {"mean": -0.239, "standard_error": 0.08, "cells": 127, "mean_from_the_stack_with_no_layer": 0.022}, "r2SCAN": {"vacuum_step_hafnia_less_silica_eV": -2.09, "slab_gap_eV": 2.674, "highest_filled_state_shares": {"O": 0.96, "Si": 0.03, "Hf": 0.01, "W": 0.01}, "lowest_empty_state_shares": {"O": 0.35, "Si": 0.0, "Hf": 0.03, "W": 0.62}, "threshold_shift_V": 0.498, "largest_force_left_eV_per_angstrom": 0.365, "dopants": {"W": {"effective_coordination_number": 4.43, "oxygen_bond_angstrom": 1.828, "share_of_its_oxygens_on_Si": 0.12, "share_of_its_oxygens_on_Hf": 0.62}}, "Si_O_Si_bridges": 46, "oxygens_on_one_Si": 4, "O_O_bonds": 0}, "structure_from_the_learned_potentials": {"cell_angstrom": [10.5, 10.5, 31.0], "elements": "O O O Si O Si O Si O O O Si Si O Si O Si O O Si O O O Si Si O O O Si Si O Si O Si O Si O Si O Si O O Si O Si O O O O Si O O O O O O O O O O Si O Si O Si O O O O O Si O O O O O Hf O Hf Hf Hf Hf O O O O Hf O O Hf O O Hf O O Hf O O Hf O O O Hf O O O O Hf O Hf Hf O O O Hf O Hf O Hf O Hf O O Hf O O O O O O O O O O Hf Hf O Hf O Hf O O Hf O O O O O W O W O O W O O W W W O O W O O O W O O O O O O O O O O", "tags": "00010110010111000001011011011100011010101001101101001010110000110101000111112111221121212222221222112111212122122211121211122221211211212212211211111111111111111111111111111111", "positions_angstrom": [[5.747, 2.725, 7.704], [1.735, 3.892, 5.736], [0.318, 4.396, 7.882], [6.306, 3.048, 9.16], [6.294, 5.914, 7.565], [4.505, 3.026, 11.425], [1.406, 3.833, 10.327], [0.259, 4.372, 6.255], [9.318, 0.576, 5.474], [8.013, 5.453, 12.174], [5.131, 6.697, 5.469], [9.72, 8.694, 11.145], [0.647, 4.94, 9.394], [1.634, 3.416, 15.683], [8.843, 1.992, 6.134], [10.344, 5.91, 5.852], [7.461, 5.685, 8.667], [9.013, 8.357, 6.114], [1.593, 8.544, 7.838], [6.858, 9.084, 10.914], [6.5, 4.325, 5.514], [5.71, 8.972, 9.785], [9.806, 9.965, 12.154], [5.953, 2.95, 6.115], [1.653, 7.932, 9.333], [6.824, 7.95, 12.066], [3.918, 0.04, 8.701], [9.806, 5.32, 10.244], [9.568, 5.726, 11.812], [4.282, 8.963, 9.048], [9.634, 3.344, 5.644], [9.035, 6.769, 6.316], [1.346, 0.962, 8.507], [1.749, 2.794, 11.548], [5.752, 2.341, 12.217], [6.416, 5.857, 5.935], [0.48, 8.65, 10.152], [2.049, 9.017, 6.356], [6.842, 1.745, 9.928], [10.226, 0.905, 8.537], [6.992, 6.436, 9.996], [4.352, 7.884, 7.807], [3.193, 3.701, 6.464], [1.521, 6.313, 9.293], [6.858, 6.411, 11.605], [0.735, 9.336, 5.498], [3.084, 8.368, 9.978], [5.469, 5.892, 12.158], [9.304, 1.963, 7.703], [6.944, 1.476, 11.532], [8.743, 6.346, 7.889], [9.842, 10.011, 7.811], [0.706, 5.054, 20.732], [4.4, 3.028, 5.551], [8.349, 8.914, 10.281], [3.531, 5.275, 6.945], [5.091, 3.665, 10.055], [3.19, 2.125, 11.144], [7.236, 1.981, 5.799], [2.794, 10.474, 6.463], [9.833, 9.723, 6.21], [7.792, 6.409, 5.361], [9.742, 0.974, 11.566], [8.434, 1.795, 12.083], [3.943, 6.858, 6.571], [9.571, 0.906, 9.972], [7.516, 4.09, 8.984], [9.778, 7.323, 11.99], [2.828, 7.73, 5.758], [3.059, 2.506, 7.586], [2.815, 0.906, 7.816], [6.631, 10.428, 11.756], [4.404, 3.858, 15.077], [7.435, 8.133, 19.791], [9.179, 2.818, 21.992], [8.528, 10.087, 18.315], [0.388, 5.644, 25.209], [9.028, 0.3, 21.485], [5.764, 4.025, 20.267], [7.277, 6.716, 21.451], [2.139, 8.309, 24.104], [7.386, 5.645, 25.209], [3.109, 5.232, 20.926], [9.074, 8.13, 21.972], [7.388, 6.897, 23.625], [5.648, 8.047, 21.979], [9.137, 8.308, 24.107], [1.623, 10.392, 17.383], [7.385, 4.173, 23.821], [5.634, 3.057, 24.111], [0.386, 9.424, 23.821], [9.135, 4.497, 25.636], [7.388, 0.393, 25.215], [7.385, 1.646, 23.633], [4.869, 5.411, 18.939], [0.387, 0.392, 25.215], [5.641, 9.746, 25.636], [2.137, 4.495, 25.639], [9.394, 5.835, 16.975], [2.134, 0.357, 21.61], [7.39, 9.426, 23.818], [9.793, 4.897, 18.58], [7.327, 1.501, 21.573], [5.71, 2.877, 22.004], [5.632, 1.689, 25.587], [3.145, 8.592, 17.073], [2.135, 6.937, 25.577], [0.418, 1.346, 21.511], [5.637, 6.94, 25.579], [3.886, 5.645, 25.207], [9.176, 9.219, 20.236], [3.883, 4.172, 23.819], [9.135, 9.744, 25.639], [9.138, 1.687, 25.587], [0.304, 6.864, 21.511], [10.066, 5.084, 15.292], [7.086, 8.62, 17.891], [2.134, 1.685, 25.59], [3.237, 3.554, 16.781], [5.634, 4.499, 25.633], [3.917, 1.262, 21.476], [7.426, 2.766, 20.008], [2.125, 7.751, 21.982], [2.135, 3.054, 24.114], [0.386, 6.896, 23.624], [3.887, 6.897, 23.624], [2.139, 9.743, 25.634], [3.665, 7.659, 19.527], [9.139, 6.938, 25.581], [8.335, 7.534, 16.979], [5.298, 3.459, 17.41], [0.386, 1.645, 23.632], [2.108, 2.846, 21.981], [3.614, 0.193, 19.423], [9.135, 3.057, 24.113], [3.977, 7.002, 21.521], [3.884, 1.646, 23.632], [5.64, 8.309, 24.105], [5.462, 9.969, 17.52], [3.889, 0.392, 25.214], [3.891, 9.425, 23.821], [0.49, 2.737, 20.061], [9.156, 4.177, 20.312], [0.387, 4.172, 23.822], [9.963, 1.933, 17.327], [3.173, 5.721, 16.921], [3.604, 6.444, 14.191], [3.898, 2.821, 20.152], [4.668, 5.221, 13.699], [5.561, 5.569, 21.591], [1.313, 8.668, 16.267], [7.728, 4.648, 16.79], [10.472, 4.866, 12.773], [4.149, 6.728, 18.031], [0.144, 0.185, 19.569], [10.17, 9.638, 16.273], [0.414, 3.771, 14.308], [3.719, 10.398, 17.729], [2.112, 3.842, 20.322], [2.263, 3.883, 18.525], [3.587, 1.467, 16.898], [6.36, 3.85, 15.959], [9.055, 5.662, 21.71], [1.788, 3.289, 13.093], [3.885, 4.134, 12.42], [10.24, 0.326, 17.768], [0.062, 7.917, 19.854], [0.65, 7.116, 16.788], [7.385, 5.27, 19.954], [6.314, 5.269, 14.621], [5.713, 0.398, 21.26], [1.665, 8.651, 14.613], [5.611, 7.351, 17.223], [9.861, 2.446, 14.332], [0.667, 1.636, 11.721], [6.953, 2.386, 15.338]]}, "structure_after_r2SCAN": {"cell_angstrom": [10.5, 10.5, 31.0], "elements": "O O O Si O Si O Si O O O Si Si O Si O Si O O Si O O O Si Si O O O Si Si O Si O Si O Si O Si O Si O O Si O Si O O O O Si O O O O O O O O O O Si O Si O Si O O O O O Si O O O O O Hf O Hf Hf Hf Hf O O O O Hf O O Hf O O Hf O O Hf O O Hf O O O Hf O O O O Hf O Hf Hf O O O Hf O Hf O Hf O Hf O O Hf O O O O O O O O O O Hf Hf O Hf O Hf O O Hf O O O O O W O W O O W O O W W W O O W O O O W O O O O O O O O O O", "tags": "00010110010111000001011011011100011010101001101101001010110000110101000111112111221121212222221222112111212122122211121211122221211211212212211211111111111111111111111111111111", "positions_angstrom": [[5.747, 2.725, 7.704], [1.735, 3.892, 5.736], [0.318, 4.396, 7.882], [6.31, 3.039, 9.17], [6.294, 5.914, 7.565], [4.551, 3.014, 11.531], [1.34, 3.83, 10.351], [0.259, 4.372, 6.255], [9.318, 0.576, 5.474], [7.769, 5.441, 12.109], [5.131, 6.697, 5.469], [9.694, 8.708, 11.119], [0.579, 4.934, 9.414], [1.908, 3.985, 15.776], [8.843, 1.992, 6.134], [10.344, 5.91, 5.852], [7.461, 5.685, 8.667], [9.013, 8.357, 6.114], [1.593, 8.544, 7.838], [6.869, 9.122, 10.877], [6.5, 4.325, 5.514], [5.692, 9.0, 9.787], [9.843, 9.966, 12.143], [5.953, 2.95, 6.115], [1.635, 7.925, 9.332], [6.852, 7.992, 12.03], [3.918, 0.04, 8.701], [9.728, 5.26, 10.293], [9.358, 5.726, 11.826], [4.267, 8.961, 9.044], [9.634, 3.344, 5.644], [9.035, 6.769, 6.316], [1.346, 0.962, 8.507], [1.704, 2.935, 11.674], [5.788, 2.266, 12.25], [6.416, 5.857, 5.935], [0.475, 8.647, 10.163], [2.049, 9.017, 6.356], [6.908, 1.757, 9.937], [10.226, 0.905, 8.537], [6.937, 6.489, 9.942], [4.352, 7.884, 7.807], [3.193, 3.701, 6.464], [1.446, 6.311, 9.32], [6.688, 6.481, 11.53], [0.735, 9.336, 5.498], [3.074, 8.345, 9.969], [5.167, 6.222, 11.961], [9.304, 1.963, 7.703], [7.003, 1.476, 11.54], [8.743, 6.346, 7.889], [9.842, 10.011, 7.811], [0.786, 5.991, 20.898], [4.4, 3.028, 5.551], [8.352, 8.992, 10.227], [3.531, 5.275, 6.945], [5.109, 3.615, 10.124], [3.148, 2.238, 11.326], [7.236, 1.981, 5.799], [2.794, 10.474, 6.463], [9.833, 9.723, 6.21], [7.792, 6.409, 5.361], [9.809, 1.004, 11.629], [8.476, 1.795, 12.132], [3.943, 6.858, 6.571], [9.712, 0.992, 10.027], [7.516, 4.09, 8.984], [9.617, 7.32, 11.935], [2.828, 7.73, 5.758], [3.059, 2.506, 7.586], [2.815, 0.906, 7.816], [6.68, 10.436, 11.761], [4.432, 4.508, 15.178], [7.577, 8.977, 20.092], [9.263, 3.737, 22.308], [8.706, 10.88, 18.583], [0.46, 6.551, 25.543], [9.102, 1.215, 21.792], [5.819, 4.925, 20.66], [7.361, 7.625, 21.786], [2.211, 9.215, 24.438], [7.459, 6.552, 25.543], [3.205, 6.108, 21.188], [9.159, 9.034, 22.305], [7.461, 7.804, 23.959], [5.723, 8.946, 22.298], [9.209, 9.215, 24.441], [1.816, 11.064, 17.828], [7.458, 5.08, 24.155], [5.706, 3.964, 24.445], [0.459, 10.33, 24.155], [9.208, 5.404, 25.97], [7.461, 1.299, 25.549], [7.457, 2.553, 23.967], [4.975, 6.092, 19.158], [0.46, 1.298, 25.549], [5.714, 10.652, 25.97], [2.209, 5.402, 25.973], [9.546, 6.552, 17.089], [2.196, 1.281, 21.977], [7.462, 10.333, 24.152], [9.695, 5.642, 18.75], [7.402, 2.398, 21.914], [5.763, 3.758, 22.36], [5.704, 2.596, 25.922], [3.34, 9.323, 17.405], [2.208, 7.844, 25.911], [0.494, 2.274, 21.843], [5.709, 7.847, 25.913], [3.958, 6.551, 25.541], [9.263, 10.106, 20.575], [3.956, 5.078, 24.153], [9.207, 10.65, 25.973], [9.211, 2.594, 25.922], [0.398, 7.746, 21.825], [10.313, 5.557, 15.534], [7.299, 9.37, 18.158], [2.207, 2.592, 25.924], [3.398, 4.308, 16.988], [5.707, 5.406, 25.967], [4.0, 2.146, 21.82], [7.471, 3.666, 20.35], [2.212, 8.632, 22.304], [2.207, 3.961, 24.448], [0.459, 7.803, 23.958], [3.96, 7.804, 23.958], [2.212, 10.649, 25.968], [3.889, 8.394, 19.795], [9.212, 7.845, 25.915], [8.579, 8.313, 17.272], [5.472, 4.292, 17.381], [0.459, 2.551, 23.966], [2.168, 3.794, 22.285], [3.774, 0.952, 19.852], [9.207, 3.963, 24.447], [4.056, 7.89, 21.839], [3.956, 2.552, 23.966], [5.712, 9.215, 24.439], [5.618, 10.709, 17.929], [3.962, 1.299, 25.548], [3.964, 10.331, 24.155], [0.577, 3.633, 20.349], [9.21, 5.079, 20.599], [0.459, 5.078, 24.156], [10.225, 2.697, 17.626], [3.401, 6.49, 17.069], [3.079, 6.602, 13.842], [3.972, 3.671, 20.468], [4.458, 5.63, 13.593], [5.629, 6.476, 21.95], [1.516, 9.392, 16.605], [7.722, 5.753, 16.639], [10.111, 4.95, 12.975], [4.321, 7.466, 18.269], [0.268, 1.066, 19.919], [10.406, 10.398, 16.61], [0.527, 4.186, 14.498], [3.88, 11.145, 18.156], [2.192, 4.726, 20.568], [2.403, 4.735, 18.77], [3.745, 2.23, 17.366], [6.398, 4.805, 15.88], [9.158, 6.568, 22.002], [1.752, 3.721, 13.095], [4.117, 4.118, 12.614], [10.44, 1.097, 18.109], [0.164, 8.831, 20.194], [0.831, 7.814, 17.019], [7.437, 6.166, 20.323], [6.047, 6.161, 14.506], [5.803, 1.285, 21.653], [1.918, 9.435, 14.966], [5.825, 8.074, 17.539], [10.109, 2.793, 14.78], [0.659, 1.759, 11.994], [7.129, 3.43, 15.208]]}, "run_times": ["melt and quench of 2 cells with the learned potential PET-MAD, 64 runs (176 atoms): 2,266 to 5,828 s each on 4 vCPUs (AMD EPYC, Intel Xeon).", "r²SCAN relaxation, 126 runs (176 atoms): 113 to 816 s each on 16 vCPUs (AMD EPYC, Intel Xeon).", "HSE06 single point, 4 runs (176 atoms): 574 to 992 s each on 16 vCPUs (AMD EPYC, Intel Xeon).", "r²SCAN relaxation (176 atoms): 554 s on 16 vCPUs (AMD EPYC)."]}